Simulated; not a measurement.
{"title": "On bare MgO(100), one Mg atom takes 1 HCOO", "sort": "removal by an acid", "process": "A model of a step in thermal atomic layer etching. Materials and reagents are varied systematically, so this pair needn't be a known or workable etch.", "surface": "bare MgO(100). The reacting atom is one of the top Mg atoms, chosen for its low coordination. It starts with 5 O as neighbours.", "notation": "Each energy is that of its equation's right side less the left, so it's negative where energy is released. What isn't in square brackets is a gas.", "series": [{"series": "On oxides, a metal atom takes 1 HCOO", "what_changes": "the surface", "here": "bare MgO(100)"}, {"series": "On the (100) face of a rock-salt oxide, a metal atom takes 1 HCOO", "what_changes": "the compound", "here": "MgO"}, {"series": "On bare MgO(100), one Mg atom takes 1 of an anionic ligand", "what_changes": "the ligand", "here": "HCOO"}, {"series": "On bare MgO(100), one Mg atom takes one HCOO after another", "what_changes": "their number", "here": 1}], "method": {"slab": "The slab was cut from the bulk crystal, with 3 planes, of which the lowest is held. Its back is bare and relaxed. For this record DFT relaxed all but the 32 held atoms of the slab's 96 (Mg₄₈O₄₈), in a periodic cell of 11.87 by 11.87 Å at 90° (1.41 nm²) that is 25 Å high.", "dft": "Plane-wave PAW DFT in our DFT code, with a cutoff of 570 eV (around which the plane waves fade out), the Γ point alone, Gaussian smearing of 0.02 eV and a dipole correction. Each gas is one molecule in a box, at the same cutoff. Structures were converged on r²SCAN+rVV10's own forces, to 0.03 eV/Å unless a doubt says otherwise, by our optimiser, in which a learned potential only chooses the next point. Each energy is then a single point with a search for lower electronic states, magnetic ones included. The values in HSE06-D3(BJ), rev-vdW-DF2, RPBE and ωB97M-V are such single points on r²SCAN+rVV10's structures, and not those methods' own minima or saddles. RPBE has no dispersion term, so can put a state that dispersion binds, as it does a large adsorbed molecule, far too high.", "search": "Each changed surface was searched with the potential PET-MAD-S 1.6, learned from r²SCAN without spin, with D3(BJ) added, in 432 relaxations from random starts, short hot dynamics, ligands placed anew, hops of anions and hops of protons. Only forms in which every ligand is whole and bonded to the reacting atom, and no other metal atom has moved by over 1.6 Å, were counted. Those counts include a deeper search, from new starts and with more moves of anions, for the surface with 1 HCOO on its Mg atom and 1 H on its O atoms. Molecules' shapes and spins were searched with the learned potential OrbMol-v2. DFT relaxed the lowest one or few of each, and its own lowest is given. A lower form may exist."}, "known_errors": ["This sort missed our check against whether acetylacetone etches oxide powders continuously, a little or not at all, which tests only an order. Over 9 cases, the energy of an atom's whole removal from one flat face in r²SCAN+rVV10 put 7 of 20 like pairs (35%) in the measured order, where the mark was 75% and chance gives 50%. So these energies alone don't tell which oxides an acid etches. No other acid was tested. Split afterwards, 4 of 6 pairs of one valence were right, but only 3 of the other 14. The likely reason is that these energies lack the entropy of the gas that is used up, and so favour a metal that takes more ligands.", "A search with twice the effort and another seed led DFT to a form of one of the changed surfaces over 0.1 eV lower in 11 of 46 repeated cases (by up to 1.33 eV). Those repeats were made without any deeper search. On halides, slabs with 1.5 to 2.1 times the atoms changed 12 cases' energies by 0.076 eV on average (2.1% of their mean size), and by at most 0.22. VASP, on the same structures and where it found the same total moments, changed 26 cases' energies by 0.035 eV on average (1.3% of their mean size), and by at most 0.18. A finer k-mesh changed 24 cases' energies by 0.007 eV on average (0.2% of their mean size), and by at most 0.08.", "With two or more ligands on the atom, one search alone can miss a far lower form. ", "Molecules and crystals passed our check of the changes between like cases, against measured or tabulated enthalpies, which include the vibrations that these energies lack. r²SCAN+rVV10's mean errors, with their shares of the enthalpies' mean size, were 0.17 eV (5%) for 19 sublimations of halides, 0.10 eV (9%) for 13 gaseous dimers and adducts, 0.31 eV (33%) for 9 gas reactions that each exchange two to four F for Cl (half of it from InF₃ alone) and 0.33 eV (35%) for 4 reactions that form gaseous acetylacetonates. In the first two groups its values mostly lie above the enthalpies. On r²SCAN+rVV10's structures the four shares were 4, 8, 50 and 52% in HSE06-D3(BJ); 11, 10, 39 and 46% in rev-vdW-DF2; 43, 42, 41 and 53% in RPBE; 4, 5, 35 and 24% in ωB97M-V.", "Energies are electronic ones, extrapolated to no smearing, with no zero-point, thermal or entropy terms and no spin–orbit coupling. They hold for this slab and coverage, and the slab's size wasn't varied for this case.", "These are differences between minima. No barrier was calculated, nor any decomposition of the ligands, and each gas is the one written molecule, though some would condense or form larger ones."], "values": [{"quantity": "energy to take up the last ligand from its acid", "definition": "[the starting surface] + HCOOH → [the surface with 1 HCOO on its Mg atom and 1 H on its O atoms]", "eV": {"r²SCAN+rVV10": -1.65, "HSE06-D3(BJ)": -1.66, "rev-vdW-DF2": -1.38, "RPBE": -0.78, "ωB97M-V": -1.59}, "agreement": "The 4 methods with dispersion agree on the sign, and span 0.28 eV, or 17% of r²SCAN+rVV10's value. RPBE, without dispersion, has the same sign as r²SCAN+rVV10."}], "states": {"about": "All of these are r²SCAN+rVV10's, unless a key names another method. An atom's number is its place in the cell, and a bonded neighbour is any atom within about 1.3 times the sum of the covalent radii. A slab's gap and edges are those of the whole thin slab at its k-points, surface states and underside included, so they aren't the material's own. The dipole is the whole cell's, and is positive where its positive end is on top. Numbers differ from state to state. Positions are those of the reacting atom, its ligands and their bonded neighbours, or of the atoms around a vacancy, with the vacuum along +z.", "each": [{"state": "the starting surface", "formula": "Mg₄₈O₄₈", "bonded_neighbours_Å": {"Mg74": "O58 2.08, O90 2.10, O89 2.10, O85 2.10, O86 2.10"}, "bonds_that_tie_it_to_the_surface_Å": {"Mg74": [2.08, 2.1, 2.1, 2.1, 2.1]}, "bader_charges_e": {"Mg74": 1.74}, "gap_eV": {"r²SCAN+rVV10": 4.09, "HSE06-D3(BJ)": 4.89}, "band_edges_from_the_vacuum_eV": {"r²SCAN+rVV10": {"highest_filled": -5.45, "lowest_empty": -1.36}, "HSE06-D3(BJ)": {"highest_filled": -6.1, "lowest_empty": -1.22}}, "dipole_e_Å": 0.0, "positions_Å": "O58 5.91 2.96 8.12; Mg74 5.91 2.96 10.20; O85 4.43 1.48 10.24; O86 4.43 4.44 10.24; O89 7.40 1.48 10.24; O90 7.40 4.44 10.24"}, {"state": "the surface with 1 HCOO on its Mg atom and 1 H on its O atoms", "formula": "Mg₄₈CH₂O₅₀", "other_starts_relaxed_by_dft_lie_higher_by_eV": [0.19], "bonded_neighbours_Å": {"Mg74": "O85 2.01, O97 2.10, O86 2.11, O89 2.12, O58 2.21, O90 2.34", "H101": "O90 0.98"}, "bonds_that_tie_it_to_the_surface_Å": {"Mg74": [2.01, 2.11, 2.12, 2.21, 2.34]}, "ligands'_bonds_to_metal_atoms_Å": ["HCOO: O97–Mg74 2.10, O99–Mg75 2.08"], "rise_from_its_starting_place_Å": 0.16, "bader_charges_e": {"Mg74": 1.75, "O97": -1.34, "O99": -1.33, "sum over the ligands": -0.9}, "gap_eV": {"r²SCAN+rVV10": 4.16, "HSE06-D3(BJ)": 4.96}, "band_edges_from_the_vacuum_eV": {"r²SCAN+rVV10": {"highest_filled": -5.76, "lowest_empty": -1.61}, "HSE06-D3(BJ)": {"highest_filled": -6.43, "lowest_empty": -1.47}}, "dipole_e_Å": -0.25, "positions_Å": "O58 5.93 2.97 8.15; Mg74 5.81 2.87 10.36; Mg75 5.83 6.01 10.37; O85 4.40 1.44 10.23; O86 4.40 4.44 10.19; O89 7.41 1.48 10.23; O90 7.53 4.46 10.33; O97 6.09 3.39 12.38; C98 5.81 4.49 12.93; O99 5.90 5.63 12.42; H100 5.47 4.44 13.99; H101 7.25 4.33 11.25"}, {"state": "HCOOH", "formula": "CH₂O₂", "bonded_neighbours_Å": {"H1": "O2 0.97"}, "bader_charges_e": {"H1": 0.59, "O4": -1.21}}]}, "run_times": ["r²SCAN+rVV10 relaxation in our DFT code, with the learned potential PET-MAD choosing the steps, 3 runs (96 to 101 atoms): 31 to 41 s each on 16 vCPUs (AMD EPYC).", "r²SCAN+rVV10 single point in our DFT code, with a search for lower electronic states, 3 runs (96 to 101 atoms): 44 to 148 s each on 16 vCPUs (AMD EPYC, Intel Xeon).", "search for low forms with the learned potential PET-MAD and D3(BJ), 4 runs (97 to 101 atoms): 774 to 1,869 s each on 16 vCPUs (AMD EPYC, Intel Xeon).", "search for low forms with the learned potential PET-MAD and D3(BJ) (96 atoms): 1,757 s on 32 vCPUs (AMD EPYC).", "rev-vdW-DF2 single point in our DFT code, with a search for lower electronic states, 2 runs (96 to 101 atoms): 24 to 38 s each on 16 vCPUs (AMD EPYC).", "RPBE single point in our DFT code, with a search for lower electronic states, 2 runs (96 to 101 atoms): 19 to 62 s each on 16 vCPUs (AMD EPYC, Intel Xeon).", "HSE06-D3(BJ) single point in our DFT code, with a search for lower electronic states (96 atoms): 13 s on one H100.", "ωB97M-V single point in our DFT code, with a search for lower electronic states (96 atoms): 21 s on one H200.", "HSE06-D3(BJ) single point in our DFT code, with a search for lower electronic states (101 atoms): 250 s on 16 vCPUs (AMD EPYC).", "ωB97M-V single point in our DFT code, with a search for lower electronic states (101 atoms): 2,147 s on 16 vCPUs (Intel Xeon).", "search for a molecule's low forms with the learned potential OrbMol-v2 (5 atoms): 11 s on 8 vCPUs (AMD EPYC).", "r²SCAN+rVV10 relaxation of a molecule in our DFT code, with the learned potential OrbMol-v2 choosing the steps (5 atoms): 16 s on 16 vCPUs (AMD EPYC).", "r²SCAN+rVV10 single point of a molecule in our DFT code, with a search for lower electronic states (5 atoms): 40 s on 8 vCPUs (AMD EPYC).", "rev-vdW-DF2 single point of a molecule in our DFT code, with a search for lower electronic states (5 atoms): 21 s on 8 vCPUs (AMD EPYC).", "RPBE single point of a molecule in our DFT code, with a search for lower electronic states (5 atoms): 13 s on 8 vCPUs (AMD EPYC).", "HSE06-D3(BJ) single point of a molecule in our DFT code, with a search for lower electronic states (5 atoms): 28 s on 8 vCPUs (AMD EPYC).", "ωB97M-V single point of a molecule in our DFT code, with a search for lower electronic states (5 atoms): 72 s on 8 vCPUs (AMD EPYC)."]}